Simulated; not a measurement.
{"formula": "Ba5SrGa4", "space_group": "C2/m", "property": "relaxed structure and formation energy", "method": {"name": "r²SCAN", "program": "dft", "known_error": "On alloys and other crystals with few anions or none in our tests, it missed measured formation enthalpies by 0.05 eV per atom and volumes by 1.5% on average. Its competing phases and elements may have used any of our builds. Put on one zero, their energies agreed within 0.13 meV per atom in nine of ten, but about one magnetic run in fifty ended in another state."}, "notes": ["A learned potential took the relaxation's first steps, and DFT finished it. No distortion of lower symmetry was looked for, except any that an order of spins or orbitals brings, so the crystal may be unstable against one.", "The hull is built from a list of measured and predicted phases of these elements, in the same method. Most of those were relaxed by a learned potential and then loosely by DFT, which in a few left the potential's cell as it was.", "The states at the Fermi level are averaged over about 0.1 eV.", "A label such as Ba1 counts that element's sites, in the structure's order.", "The formation energy is relative to bcc Ba, fcc Sr (ferromagnetic in r²SCAN, unlike the real metal; the moments lower that metal by about 8 meV per Sr atom) and α-Ga.", "Our list of phases has no other structure of this formula, so none was compared."], "caution": "Some of these results are doubtful; see the notes after them.", "values": {"formation_energy_eV_per_atom": -0.339, "energy_above_hull_meV_per_atom": 67, "cohesive_energy_eV_per_atom": 2.67, "band_gap_eV": 0.0, "states_at_fermi_level_per_eV_per_atom": 0.57, "unenhanced_sommerfeld_coefficient_mJ_per_K2_per_mol_of_atoms": 1.35, "density_g_per_cm3": 4.05, "volume_Å3_per_atom": 43.21, "magnetic_order": "ferromagnetic", "kind_of_order_is_decided_in_this_method": false, "net_moment_μB_per_formula_unit": 1.31, "dimensions_of_bonding": 3, "is_polar": false, "nearest_neighbours_Å": {"Ga–Ga": 2.62, "Sr–Ga": 3.33, "Ba–Ga": 3.37}, "neighbours": {"Ba1": "6 Ga (4 at 3.51 and 2 at 3.71 Å), 2 Ba at 4.43 Å and 2 Sr at 4.46 Å", "Ba2": "4 Ga (2 at 3.37, 1 at 3.39 and 1 at 4.15 Å) and 1 Ba at 4.27 Å", "Ba3": "3 Ga (1 at 3.43 and 2 at 3.45 Å), 2 Sr at 4.18 Å and 5 Ba (1 at 4.27, 2 at 4.43 and 2 at 4.53 Å)", "Sr": "6 Ga (4 at 3.33 and 2 at 3.36 Å), 6 Ba (4 at 4.18 and 2 at 4.46 Å) and 2 Sr at 4.43 Å", "Ga1": "2 Ga at 2.62 Å (116° apart), 1 Sr at 3.36 Å and 6 Ba at 3.37 to 4.15 Å", "Ga2": "2 Ga at 2.62 Å (116° apart), 2 Sr at 3.33 Å and 4 Ba (1 at 3.39, 1 at 3.43 and 2 at 3.51 Å)"}, "lowest_mixture_of_other_formulas": [{"formula": "Ba8Ga7", "space_group": "P2_13", "share_of_atoms": 0.705, "formation_energy_eV_per_atom": -0.468, "structure_is_from": "the Materials Project"}, {"formula": "Sr8Ga7", "space_group": "P2_13", "share_of_atoms": 0.152, "formation_energy_eV_per_atom": -0.481, "structure_is_from": "the Materials Project"}, {"formula": "Ba13Sr2", "space_group": "P-1", "share_of_atoms": 0.143, "formation_energy_eV_per_atom": -0.022, "structure_is_from": "Alexandria"}], "energy_above_that_mixture_meV_per_atom": 67}, "structure": {"cell": {"a": 22.797, "b": 4.435, "c": 8.93, "beta": 106.81}, "sites": [["Ba", "2a", 0, 0, 0], ["Ba", "4i", 0.314, 0, 0.9011], ["Ba", "4i", 0.34, 0, 0.4459], ["Sr", "2c", 0, 0, 0.5], ["Ga", "4i", 0.125, 0, 0.8113], ["Ga", "4i", 0.4388, 0, 0.2202]], "relaxed_in": "r²SCAN", "before_relaxation": {"source": "a calculated one from the Alexandria database", "space_group": "C2/m", "cell": {"a": 22.112, "b": 4.495, "c": 9.085, "beta": 107.59}, "sites": [["Ba", "2a", 0, 0, 0], ["Ba", "4i", 0.311, 0, 0.8983], ["Ba", "4i", 0.34, 0, 0.4478], ["Sr", "2c", 0, 0, 0.5], ["Ga", "4i", 0.129, 0, 0.8134], ["Ga", "4i", 0.4401, 0, 0.222]]}}, "notes_on_the_results": {"notes": ["The magnetic order is undecided, since a rougher run with opposed spins, which are slight within the atomic spheres, ended near or below parallel spins and wasn't followed up. DFT often gives a metal weak moments that the real one lacks, so this one's may not be real."]}, "run_times": {"relaxation_and_ground_state": ["The learned potential PET-MAD, first guess at the structure, which DFT may not use (10 atoms): 15 s on 4 vCPUs (AMD EPYC).", "r²SCAN single point, 2 runs (10 atoms): 19 s (80 k-points, light settings) and 27 s (24 k-points, spin-polarised) on 4 vCPUs (AMD EPYC).", "r²SCAN single point, 8 runs (spin-polarised, light settings): from 13 s to 66 s (both of those: 10 atoms, 80 k-points) on 16 vCPUs (AMD EPYC), summing to 3.5 min.", "r²SCAN relaxation, 4 runs (10 atoms): from 13 s (225 k-points, 2 steps) to 51 s (96 k-points, spin-polarised, 8 steps) on 16 vCPUs, summing to 2.2 min.", "r²SCAN single point with band energies (10 atoms, 225 k-points, bands at 146 k-points, spin-polarised): 91 s on 16 vCPUs (AMD EPYC).", "Together these used 2.0 vCPU-hours."]}}